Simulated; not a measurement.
{"formula": "K2Mn(SO4)2·2H2O", "space_group": "P-1", "property": "relaxed structure and ground state", "method": {"name": "vdW-DF2", "program": "VASP 6.6.1", "in_general": "The crystal is relaxed with density functional theory in VASP, a plane-wave PAW code, using vdW-DF2, a nonlocal van der Waals functional, with spin. DFT starts from a learned potential's guess (PET-MAD or PET-OMat) where that lies near the starting structure, and from the starting structure too where the guess goes far. A few collinear magnetic orders are tried wherever a moment survives, and the relaxation keeps the starting symmetry unless such an order lowers it. All this is at 0 K, for perfectly ordered crystals, without zero-point energy, spin–orbit coupling or a Hubbard U. VASP gives the energies, forces and stresses, and our own optimiser moves the atoms and the cell, with the stress corrected for the finite cutoff.", "caveats": ["This functional's exchange is a GGA's, which makes a magnetic insulator's gap far too narrow, or closes it. In our test rev-vdW-DF2 gave NiCl₂ 1.0 eV, where HSE06 gave 4.2."]}, "notes": ["This functional's exchange is a GGA's, which makes a magnetic insulator's gap far too narrow, or closes it. In our test rev-vdW-DF2 gave NiCl₂ 1.0 eV, where HSE06 gave 4.2."], "structure": {"cell": {"a": 6.618, "b": 7.445, "c": 10.923, "alpha": 72.6, "beta": 74.1, "gamma": 69.88}, "sites": [["K", "2i", 0.2087, 0.2486, 0.1003], ["K", "2i", 0.2675, 0.7359, 0.428], ["Mn", "2i", 0.245, 0.0288, 0.7493], ["H", "2i", 0.163, 0.4254, 0.7151], ["H", "2i", 0.2694, 0.649, 0.8598], ["H", "2i", 0.3659, 0.6724, 0.7089], ["H", "2i", 0.3607, 0.3295, 0.7935], ["S", "2i", 0.2556, 0.7745, 0.0751], ["S", "2i", 0.2639, 0.2293, 0.415], ["O", "2i", 0.066, 0.3684, 0.3635], ["O", "2i", 0.1143, 0.8742, 0.1861], ["O", "2i", 0.139, 0.6573, 0.0449], ["O", "2i", 0.1899, 0.104, 0.5476], ["O", "2i", 0.2356, 0.7222, 0.7733], ["O", "2i", 0.2945, 0.3142, 0.7278], ["O", "2i", 0.3038, 0.9347, 0.9555], ["O", "2i", 0.3908, 0.0911, 0.3227], ["O", "2i", 0.4106, 0.337, 0.4265], ["O", "2i", 0.4689, 0.6458, 0.115]], "relaxed_in": "vdW-DF2", "starting_structure": "a measured one from the Crystallography Open Database", "before_relaxation": {"space_group": "P-1", "cell": {"a": 6.574, "b": 7.332, "c": 10.7, "alpha": 72.89, "beta": 73.91, "gamma": 69.77}, "sites": [["K", "2i", 0.2094, 0.2512, 0.0997], ["K", "2i", 0.265, 0.734, 0.4267], ["Mn", "2i", 0.2475, 0.0274, 0.7495], ["H", "2i", 0.181, 0.409, 0.7205], ["H", "2i", 0.271, 0.668, 0.841], ["H", "2i", 0.335, 0.685, 0.718], ["H", "2i", 0.337, 0.327, 0.7836], ["S", "2i", 0.254, 0.7761, 0.0755], ["S", "2i", 0.2665, 0.2269, 0.4162], ["O", "2i", 0.0743, 0.3671, 0.363], ["O", "2i", 0.1087, 0.8808, 0.1824], ["O", "2i", 0.1417, 0.6583, 0.0441], ["O", "2i", 0.1894, 0.1053, 0.5476], ["O", "2i", 0.238, 0.7229, 0.7717], ["O", "2i", 0.2877, 0.3141, 0.7306], ["O", "2i", 0.3091, 0.9291, 0.9554], ["O", "2i", 0.3931, 0.089, 0.3244], ["O", "2i", 0.412, 0.3316, 0.4296], ["O", "2i", 0.4595, 0.6484, 0.1208]]}}, "values": {"volume_Å3_per_atom": 12.46, "density_g_per_cm3": 2.53, "formation_energy_eV_per_atom": -1.503, "band_gap_eV": 2.43, "least_direct_gap_eV": 2.43, "magnetic_order": "antiferromagnetic", "net_spin_moment_μB_per_formula_unit": 0.0, "largest_atomic_spin_moment_μB": 4.22}, "measured": ["Measured at an unlisted temperature: a = 6.574 Å, b = 7.332 Å, c = 10.700 Å, α = 72.89°, β = 73.91° and γ = 69.77° (Zeitschrift für Kristallographie 217, 242, 2002; COD 8103745). The relaxed volume is 4.4% larger. In the measured cell, the relaxed fractional coordinates put every atom but H within 0.08 Å of its measured place, and every H within 0.22 Å. A measured place of H is often rough, above all where it was found with X-rays, which hardly see H and put it too near the atom that it is bonded to."], "notes_on_the_results": {"notes": ["Relaxed K₂Mn(SO₄)₂·2H₂O: space group P-1, 38 atoms in the primitive cell, 12.46 Å³ per atom, 2.53 g/cm³", "Neighbours: K1 has 9 O at 2.77 to 3.07 Å. K2 has 8 O at 2.79 to 3.21 Å [1 more O at 3.49 Å]. Mn has 6 O at 2.19 to 2.26 Å [MnO₆ octahedron, angles 85 to 95°]. H1, H2, H3 and H4 have 1 O at 0.98 to 0.99 Å, and face 1 O at 1.78 to 1.98 Å (O–H···O 138 to 168°). S1 and S2 have 4 O at 1.49 to 1.53 Å. O1, O3 and O9 have 1 S at 1.49 to 1.50 Å and 2 K at 2.79 to 3.07 Å. O2, O7 and O8 have 1 S at 1.53 Å, 1 Mn at 2.21 to 2.26 Å (S–O–Mn 131 to 135°) and 2 K at 2.77 to 3.01 Å. O4 has 1 S at 1.52 Å, 1 Mn at 2.20 Å (S–O–Mn 138°) and 2 K at 2.81 and 3.21 Å. O5 and O6 have 2 H at 0.98 to 0.99 Å (106 to 109° apart), 1 Mn at 2.19 to 2.24 Å and 1 K at 2.85 to 2.89 Å. O10 has 1 S at 1.50 Å and 1 K at 2.83 Å. The shortest K–S distance is 3.42 Å and K–Mn 3.94 Å.", "DFT ends in this structure both from the starting structure and from a learned potential's guess.", "Formation energy: −1.503 eV per atom, from bcc K (space group Im-3m), antiferromagnetic γ-Mn (space group I4/mmm, not its usual form), H₂ molecules, orthorhombic S₈ (space group Fddd) and O₂ molecules.", "Magnetism: antiferromagnetic, with no net moment. Spins are opposed in all of the Mn–Mn pairs at 5.52 Å and in all at 5.62 Å. The spins form alternating (001) layers, 5.1 Å apart. The moments within atomic spheres, whose radii are about 0.4 of each atom's shortest bond and so grow with it, are Mn ±4.22 μB.", "This is the lowest state found from 11 collinear starts. On the structure relaxed from parallel spins, rougher runs with fewer k-points give the states these energies in meV per Mn, by the share of Mn–Mn pairs that are opposed: this order (all at 5.52 Å, all at 5.62 Å, none at 6.62 Å and none at 7.44 Å), −5.2; all at 5.52 Å, all at 5.62 Å, none at 6.62 Å and all at 7.44 Å, −4.5; all at 5.52 Å, all at 5.62 Å, all at 6.62 Å and none at 7.44 Å, −0.7; parallel, 0. With the full k-points, and relaxed only where that promised a gain, this state lies 5.2 meV per Mn below parallel spins. Relaxing this order promised next to no gain, so its structure is the one to which the parallel start relaxed. The list leaves out further states, from +0.6 up.", "Band gap (vdW-DF2): 2.43 eV, direct, at the zone-boundary point k = (0.5, 0.5, 0). The conduction bands are as low at the zone-boundary point k = (0.5, 0.5, 0.5), to within 0.01 eV. Here k is in the reciprocal axes of the conventional cell."]}, "run_times": {"this_calculation": ["The learned potential PET-OMat, first guess at the structure, which DFT may not use (38 atoms): 15 s on 4 vCPUs (Intel Xeon).", "VASP, vdW-DF2 single point, 20 runs (spin-polarised): from 2.3 min (38 atoms, 12 k-points, light settings) to 18 min (76 atoms, 9 k-points, light settings) on 32 vCPUs, summing to 2.8 h.", "The learned potential PET-OMat, finite-difference Hessian to precondition DFT's relaxation, 2 runs (38 atoms): 21 to 24 s each on 4 vCPUs (AMD EPYC).", "VASP, vdW-DF2 relaxation, 2 runs (38 atoms, 12 k-points, spin-polarised): 28 min (7 steps) and 59 min (19 steps) on 32 vCPUs (AMD EPYC).", "VASP, vdW-DF2 single point with band energies (38 atoms, 48 k-points, bands at 176 k-points, spin-polarised): 56 min on 32 vCPUs (AMD EPYC).", "Together these used 166 vCPU-hours."]}}